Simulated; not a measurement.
{"formula": "In2Sn", "space_group": "Fm-3m", "property": "relaxed structure and formation energy", "method": {"name": "r²SCAN", "program": "dft", "known_error": "On alloys and other crystals with few anions or none in our tests, it missed measured formation enthalpies by 0.05 eV per atom and volumes by 1.5% on average. Its competing phases and elements may have used any of our builds. Put on one zero, their energies agreed within 0.13 meV per atom in nine of ten, but about one magnetic run in fifty ended in another state."}, "notes": ["A learned potential took the relaxation's first steps, and DFT finished it. No distortion of lower symmetry was looked for, except any that an order of spins or orbitals brings, so the crystal may be unstable against one.", "The values with spin–orbit coupling rest on a further run, with no atom moved. All the others leave it out.", "The hull is built from a list of measured and predicted phases of these elements, in the same method. Most of those were relaxed by a learned potential and then loosely by DFT, which in a few left the potential's cell as it was.", "The states at the Fermi level are averaged over about 0.1 eV.", "The formation energy is relative to tetragonal In and grey Sn.", "r²SCAN puts grey tin, the reference for Sn, about 0.1 eV per atom too far below white tin, the metal (against the real difference in Mehl et al., arXiv:2010.07168). So a metal's formation energy can be about 0.1 eV too high for each Sn atom, as our fit to measured intermetallics also finds, with a wide scatter. That changes its energy above the hull only where elemental Sn is a competing phase."], "structure": {"cell": {"a": 7.176}, "sites": [["In", "8c", 0.25, 0.25, 0.25], ["Sn", "4a", 0, 0, 0]], "relaxed_in": "r²SCAN", "before_relaxation": {"source": "a calculated one from the Open Quantum Materials Database", "space_group": "Fm-3m", "cell": {"a": 7.209}, "sites": [["In", "8c", 0.25, 0.25, 0.25], ["Sn", "4a", 0, 0, 0]]}}, "values": {"formation_energy_eV_per_atom": 0.055, "energy_above_hull_meV_per_atom": 68, "cohesive_energy_eV_per_atom": 2.63, "band_gap_eV": 0.0, "states_at_fermi_level_per_eV_per_atom": 0.22, "unenhanced_sommerfeld_coefficient_mJ_per_K2_per_mol_of_atoms": 0.51, "density_g_per_cm3": 6.26, "volume_Å3_per_atom": 30.79, "magnetic_order": "none", "formation_energy_with_spin_orbit_eV_per_atom": 0.055, "band_gap_with_spin_orbit_eV": 0.0, "states_at_fermi_level_with_spin_orbit_per_eV_per_atom": 0.21, "dimensions_of_bonding": 3, "is_polar": false, "nearest_neighbours_Å": {"In–Sn": 3.11}, "neighbours": {"In": "4 Sn at 3.11 Å and 6 In at 3.59 Å", "Sn": "8 In at 3.11 Å [cube]"}, "lowest_mixture_of_other_formulas": [{"formula": "In", "space_group": "Cmce", "share_of_atoms": 0.667, "formation_energy_eV_per_atom": -0.019, "lies_below_the_elements_reference": true, "structure_is_by_analogy": true}, {"formula": "Sn", "share_of_atoms": 0.333}], "energy_above_that_mixture_meV_per_atom": 68}, "notes_on_the_results": {"notes": ["Another structure of this formula, one from Alexandria in space group Cmmm, lies 7 meV per atom above the crystal.", "No moments survive from a start with parallel spins.", "Its electrons could fill whole bands, but these overlap the next by at least 0.94 eV."]}, "run_times": {"relaxation_and_ground_state": ["The learned potential PET-MAD, first guess at the structure, which DFT may not use (3 atoms): 16 s on 4 vCPUs (AMD EPYC).", "r²SCAN single point, 3 runs (3 atoms): from 5 s (7×7×7 k-mesh, light settings) to 7 s (7×7×7 k-mesh, spin-polarised, light settings) on 4 vCPUs (Intel Xeon), summing to 18 s.", "r²SCAN relaxation, 2 runs (3 atoms, 4 steps): 8 s (432 k-points) and 13 s (13×13×13 k-mesh) on 4 vCPUs (Intel Xeon).", "r²SCAN single point with band energies (3 atoms, 8×8×8 k-mesh, bands at 96 k-points): 6 s on 4 vCPUs (Intel Xeon).", "r²SCAN single point with density of states (3 atoms, 12×12×12 k-mesh): 19 s on 4 vCPUs (Intel Xeon).", "r²SCAN+SOC single point with density of states (3 atoms, 12×12×12 k-mesh): 9 s on 16 vCPUs (Intel Xeon).", "Together these used 7.7 vCPU-minutes."]}}